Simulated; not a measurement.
{"formula": "Y8CO4N3", "space_group": "R-3m", "property": "optical response and colour of a metal", "method": {"name": "r²SCAN", "program": "dft", "known_error": "In our tests on 21 metals, its reflectance near 633 nm missed the measured one by 4 percentage points in the median, but by 19 to 28 in copper, TiN and AuAl₂, and in an earlier test by 38 in VN."}, "notes": ["The spectrum is that of independent particles, without local fields or spin–orbit coupling. The free electrons' damping isn't calculated, but taken as 0.1 eV. The transitions between bands are smeared by 0.1 eV, and their lifetimes, which would smooth peaks and dips, are left out.", "A reflectance is a flat surface's at normal incidence, and the colour is that of its mirror reflection in daylight. They and ε are means over polarisations. The film is free-standing and has that mean ε, and the sunlight is AM1.5G. The sphere is far smaller than the wavelength, and a value for a range is a mean over photon energy. The dip is the lowest clear local minimum from 390 to 750 nm, and its place is only rough.", "The lowest plasmon is taken as the first energy at which ε₁ rises through zero with an ε₂ under 2, or under 5 if that zero is sharp. The strongest peak of energy loss can lie far higher."], "values": {"unscreened_plasma_energy_of_free_electrons_eV": 5.27, "least_unscreened_plasma_energy_over_polarisations_eV": 5.09, "polarisation_of_plasmon_and_onset": "none, as they are those of the mean ε", "lowest_plasmon_eV": 2.12, "interband_onset_eV": null, "width_of_clear_window_above_plasmon_eV": 0.23, "reflectance_percent": {"450 nm": 12, "550 nm": 4, "633 nm": 60, "650 nm": 66}, "permittivity_at_633_nm": {"ε1": -1.4, "ε2": 0.89}, "dip_in_reflectance": {"wavelength_nm": 550, "reflectance_percent": 4}, "interband_ε2": {"0.5 eV": 1.8, "0.75 eV": 0.58, "1 eV": 0.31, "1.25 eV": 0.4, "1.5 eV": 0.59, "2 eV": 0.5, "3 eV": 1.9, "5 eV": 2.8}, "plasmonic_quality_−ε1/ε2_at_633_nm": 1.6, "colour_CIELAB": {"L*": 47, "a*": 54, "b*": 12, "C*": 55}, "sunlight_absorbed_by_an_opaque_piece_percent": 40, "daylight_through_a_10_nm_film_percent": 89, "width_of_hyperbolic_range_eV": 0.0, "absorption_of_a_small_sphere_in_water_um2_per_um3": {"400 to 700 nm": 26, "700 to 1350 nm": 29}, "mean_interband_ε2_from_800_to_2500_nm": 0.57}, "structure": {"cell": {"a": 6.893, "c": 16.854}, "sites": [["Y", "6c", 0, 0, 0.2532], ["Y", "18h", 0.1665, 0.8335, 0.0807], ["C", "3a", 0, 0, 0], ["O", "3b", 0, 0, 0.5], ["O", "9d", 0.5, 0, 0.5], ["N", "9e", 0.5, 0, 0]], "relaxed_in": "r²SCAN", "starting_structure": "a guess, made by putting other elements into another crystal's structure, and relaxing or resizing it with learned potentials"}, "ground_state": {"method": "r²SCAN", "program": "dft", "energy_above_hull_meV_per_atom": 11, "magnetic_order": "none"}, "notes_on_the_results": {"notes": ["The free electrons' plasma energy is 5.27 eV (5.4 across c and 5.1 along c). With the transitions between bands, the lowest plasmon lies at 2.12 eV, where the mean ε₁ rises through zero and ε₂, with the free electrons' part, is 0.77. By axis, the lowest plasmons are: 2.12 eV across c and 2.13 eV along c.", "The mean ε₂ of the transitions between bands is already over 1 at 0.3 eV, the lowest energy that is looked at, so no onset is given. But it falls under 1 higher up. Counting only energies below 5 eV, it stays there longest from 0.61 eV, and that stretch ends at 2.35 eV. It stays under 1 from the plasmon up to 2.35 eV, which is a clear window of 0.23 eV.", "At 633 nm, by axis, ε is −1.5 + 0.59i across c and −1.1 + 1.5i along c. Depending on the polarisation, it reflects 70% across c and 40% along c, a contrast of 29 points by the unrounded values.", "Between 0.5 and 5 eV, a small sphere of it in water absorbs with its most prominent peak at 1.77 eV, where its cross-section for each volume is 194 μm² per μm³ and ε is −3.5 + 0.76i for the polarisation that absorbs most. The sphere's plasmon needs ε₁ near −3.5 and a small ε₂."]}, "run_times": {"this_property": ["r²SCAN single point with independent-particle optics (16 atoms, 7×7×7 k-mesh, 178 bands, k·p interpolation between the k-points): 1.9 min on 4 vCPUs (AMD EPYC)."]}}